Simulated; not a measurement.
{"formula": "NaYSi2O6", "space_group": "P2_1/c", "property": "refractive index and optical absorption", "method": {"name": "r²SCAN by independent particles, moved to HSE06's gap, without excitons, local fields, phonons or spin–orbit coupling", "program": "dft", "known_error": "In our tests on 54 crystals with direct gaps over 1.2 eV, it missed the refractive index measured below the gap by 3% on average, while Abbe numbers were about a quarter too high, and absorption near the edge was often only half the measured."}, "notes": ["The onsets share the error of HSE06's gap. In our tests on 19 crystals other than halides to which it gave over 6 eV, HSE06 missed the measured gap, mostly an edge of absorption, by 0.65 eV on average, and was usually too narrow.", "The remaining notes are on the crystal's structure and ground state.", "The gap in r²SCAN is typically 20 to 30% too narrow, by our tests."], "values": {"refractive_index_at_long_wavelengths": 1.61, "electronic_permittivity": 2.61, "refractive_index_at_589_nm": 1.63, "refractive_index_at_589_nm_by_polarisation": {"at 6° from c": 1.62, "along b": 1.62, "nearly perpendicular to the bc plane": 1.64}, "birefringence_at_long_wavelengths": 0.025, "birefringence_at_589_nm": 0.026, "abbe_number": 66, "onset_of_direct_absorption_at_1_per_μm_eV": 7.01, "onset_above_band_gap_eV": 0.46, "onset_of_direct_absorption_at_10_per_μm_eV": 8.17, "direct_absorption_at_589_nm_per_μm": 0, "efficiency_of_an_ideal_solar_cell_0.5_μm_thick_by_direct_absorption_percent": 0.0}, "structure": {"cell": {"a": 5.411, "b": 13.73, "c": 7.6, "beta": 109.7}, "sites": [["Na", "4e", 0.1347, 0.2287, 0.0519], ["Y", "4e", 0.0179, 0.5069, 0.752], ["Si", "4e", 0.4192, 0.637, 0.0673], ["Si", "4e", 0.4297, 0.6406, 0.6431], ["O", "4e", 0.2007, 0.5615, 0.0808], ["O", "4e", 0.2124, 0.5668, 0.5152], ["O", "4e", 0.2659, 0.1355, 0.8327], ["O", "4e", 0.2846, 0.1232, 0.3022], ["O", "4e", 0.3167, 0.7484, 0.0816], ["O", "4e", 0.3867, 0.6222, 0.8452]], "relaxed_in": "r²SCAN", "starting_structure": "a calculated one from the Materials Project"}, "ground_state": {"method": "r²SCAN", "program": "dft", "energy_above_hull_meV_per_atom": 5, "magnetic_order": "none"}, "notes_on_the_results": {"notes": ["Every transition is moved up by 1.09 eV, which makes the least direct gap 6.55 eV, as in HSE06. That is also its band gap, to within 0.02 eV.", "The transition across r²SCAN's least direct gap, at Γ, is forbidden or nearly so: its Kane energy 2|p|²/m is under 0.01 eV. The first transition at that point whose mean Kane energy is 1 eV or more lies 1.57 eV higher.", "Direct absorption that is under 1 per μm, but can still matter in a thick piece, begins at the least direct gap of 6.55 eV.", "Some polarisation reaches 1 per μm at 6.96 eV, and at 7.24 eV all of them do, a spread of 0.29 eV.", "Up to 14 eV, the mean ε₂, smoothed, has peaks of 2.9 at 9.3 eV and 2.9 at 12.2 eV."]}, "run_times": {"this_property": ["HSE06 single point with band energies (40 atoms, 12 k-points, bands at 1 k-point): 3.3 min on 16 vCPUs (AMD EPYC).", "r²SCAN single point with independent-particle optics, 2 runs (40 atoms, 40 k-points): 29 s (1 k-point for the optics, 94 empty bands) and 10 min (136 empty bands) on 16 vCPUs.", "Together these used 3.8 vCPU-hours."]}}